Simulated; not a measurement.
{"formula": "Mg6ZnMnO8", "space_group": "P4/mmm", "property": "relaxed structure and formation energy", "method": {"name": "r²SCAN+U (U = 1.7 eV on Mn)", "program": "dft", "known_error": "On oxides and halides with a U in our tests, it missed measured formation enthalpies by 0.03 eV per atom and volumes by 1% on average. Its competing phases and elements may have used any of our builds. Put on one zero, their energies agreed within 0.13 meV per atom in nine of ten, but about one magnetic run in fifty ended in another state."}, "notes": ["A learned potential took the relaxation's first steps, and DFT finished it. No distortion of lower symmetry was looked for, except any that an order of spins or orbitals brings, so the crystal may be unstable against one.", "The hull is built from a list of measured and predicted phases of these elements, in the same method. Most of those were relaxed by a learned potential and then loosely by DFT, which in a few left the potential's cell as it was.", "The energies of the metals with a U, and of O₂, F₂ and Cl₂, each have a shift that is fitted to measured formation enthalpies.", "A label such as Mg1 counts that element's sites, in the structure's order.", "The formation energy is relative to hcp Mg, hcp Zn, Mn's fitted energy and O₂'s fitted energy.", "Our list of phases has no other structure of this formula, so none was compared.", "The relaxed crystal is itself among the listed phases, one from the Materials Project.", "In our tests on oxides of divalent Mn or Ni, the gap in r²SCAN with a U was mostly too narrow, by up to 1.8 eV.", "r²SCAN+U can choose the wrong magnetic order, or give one to a crystal that really has none."], "structure": {"cell": {"a": 4.253, "c": 8.5}, "sites": [["Mg", "1a", 0, 0, 0], ["Mg", "1c", 0.5, 0.5, 0], ["Mg", "4i", 0, 0.5, 0.2478], ["Zn", "1b", 0, 0, 0.5], ["Mn", "1d", 0.5, 0.5, 0.5], ["O", "2e", 0, 0.5, 0.5], ["O", "2f", 0, 0.5, 0], ["O", "2g", 0, 0, 0.2476], ["O", "2h", 0.5, 0.5, 0.2419]], "relaxed_in": "r²SCAN+U (U = 1.7 eV on Mn)", "before_relaxation": {"source": "a calculated one from the Materials Project", "space_group": "P4/mmm", "cell": {"a": 4.309, "c": 8.603}, "sites": [["Mg", "1a", 0, 0, 0], ["Mg", "1c", 0.5, 0.5, 0], ["Mg", "4i", 0, 0.5, 0.2484], ["Zn", "1b", 0, 0, 0.5], ["Mn", "1d", 0.5, 0.5, 0.5], ["O", "2e", 0, 0.5, 0.5], ["O", "2f", 0, 0.5, 0], ["O", "2g", 0, 0, 0.2475], ["O", "2h", 0.5, 0.5, 0.2425]]}}, "values": {"formation_energy_eV_per_atom": -2.718, "energy_above_hull_meV_per_atom": 27, "band_gap_eV": 2.37, "density_g_per_cm3": 4.26, "volume_Å3_per_atom": 9.61, "magnetic_order": "antiferromagnetic", "kind_of_order_is_decided_in_this_method": true, "net_moment_μB_per_formula_unit": 0.0, "dimensions_of_bonding": 3, "is_polar": false, "nearest_neighbours_Å": {"Mg–O": 2.06, "Mn–O": 2.13, "Zn–O": 2.13}, "neighbours": {"Mg1, Mg2 and Mg3": "6 O at 2.06 to 2.14 Å [MgO₆ octahedron]", "Zn": "6 O (4 at 2.13 and 2 at 2.15 Å) [ZnO₆ octahedron]", "Mn": "6 O (4 at 2.13 and 2 at 2.19 Å) [MnO₆ octahedron]", "O1": "2 Zn at 2.13 Å, 2 Mn at 2.13 Å and 2 Mg at 2.14 Å", "O2": "6 Mg (2 at 2.11 and 4 at 2.13 Å)", "O3": "5 Mg (1 at 2.10 and 4 at 2.13 Å) and 1 Zn at 2.15 Å", "O4": "5 Mg (1 at 2.06 and 4 at 2.13 Å) and 1 Mn at 2.19 Å"}, "shortest_distances_of_other_pairs_Å": {"Mg–Mg": 2.99, "Zn–Mn": 3.01, "Mg–Zn": 3.02, "Mg–Mn": 3.02}, "lowest_mixture_of_other_formulas": [{"formula": "MgO", "space_group": "Fm-3m", "share_of_atoms": 0.75, "formation_energy_eV_per_atom": -3.047, "structure_is_from": "the Materials Project"}, {"formula": "MnO", "space_group": "Fm-3m", "share_of_atoms": 0.125, "formation_energy_eV_per_atom": -1.97, "structure_is_from": "the Materials Project"}, {"formula": "ZnO", "space_group": "P6_3mc", "share_of_atoms": 0.125, "formation_energy_eV_per_atom": -1.71, "structure_is_from": "the Materials Project"}], "energy_above_that_mixture_meV_per_atom": 27}, "notes_on_the_results": {"notes": ["Through its 6 O, Mg1 shares edges with 12 Mg, and corners with 4 Mg (Mg–O–Mg 180°) and 2 Zn. Through its 6 O, Mg2 shares edges with 12 Mg, and corners with 4 Mg (Mg–O–Mg 180°) and 2 Mn. Through its 6 O, Mg3 shares edges with 8 Mg, 2 Zn and 2 Mn, and corners with 6 Mg (Mg–O–Mg 177 to 180°). Through its 6 O, Zn shares edges with 8 Mg and 4 Mn, and corners with 2 Mg and 4 Zn (Zn–O–Zn 180°). Through its 6 O, Mn shares edges with 8 Mg and 4 Zn, and corners with 2 Mg and 4 Mn (Mn–O–Mn 180°).", "Occupations of the d shells' natural orbitals, out of 1 for each spin, with U = 1.7 eV on Mn: Mn, majority 1.00 × 3, 0.99 × 2 and minority 0.12, 0.11, 0.04 × 3.", "Whether the band gap is direct is left open, since the calculated cell, of 32 atoms, is nearly 16 copies of a smaller one, whose bands it folds together."]}, "run_times": {"relaxation_and_ground_state": ["The learned potential PET-OMat, first guess at the structure, which DFT may not use (16 atoms): 7 s on 4 vCPUs (AMD EPYC).", "r²SCAN+U single point, 9 runs (spin-polarised): from 11 s (16 atoms, 64 k-points) to 24 s (32 atoms, 32 k-points, light settings) on 4 vCPUs (AMD EPYC), summing to 2.7 min.", "r²SCAN+U single point (32 atoms, 108 k-points, spin-polarised): 12 s on 16 vCPUs (AMD EPYC).", "r²SCAN+U relaxation (16 atoms, 128 k-points, spin-polarised, 6 steps): 9 s on 16 vCPUs (AMD EPYC).", "r²SCAN+U single point with band energies, 2 runs (32 atoms, 108 k-points, spin-polarised): 18 s (bands at 24 k-points) and 32 s (bands at 65 k-points) on 16 vCPUs (AMD EPYC).", "Together these used 30 vCPU-minutes."]}}